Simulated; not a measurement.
{"formula": "Mn2AsO6", "space_group": "P4_2/mnm", "property": "relaxed structure and formation energy", "method": {"name": "r²SCAN+U (U = 1.7 eV on Mn)", "program": "dft", "known_error": "On oxides and halides with a U in our tests, it missed measured formation enthalpies by 0.03 eV per atom and volumes by 1% on average. Its competing phases and elements may have used any of our builds. Put on one zero, their energies agreed within 0.13 meV per atom in nine of ten, but about one magnetic run in fifty ended in another state."}, "notes": ["A learned potential took the relaxation's first steps, and DFT finished it. No distortion of lower symmetry was looked for, except any that an order of spins or orbitals brings, so the crystal may be unstable against one.", "The hull is built from a list of measured and predicted phases of these elements, in the same method. Most of those were relaxed by a learned potential and then loosely by DFT, which in a few left the potential's cell as it was.", "The energies of the metals with a U, and of O₂, F₂ and Cl₂, each have a shift that is fitted to measured formation enthalpies.", "A label such as O1 counts that element's sites, in the structure's order.", "The formation energy is relative to Mn's fitted energy, black As (not its usual form) and O₂'s fitted energy.", "r²SCAN+U can choose the wrong magnetic order, or give one to a crystal that really has none."], "caution": "Some of these results are doubtful; see the notes after them.", "values": {"formation_energy_eV_per_atom": -1.714, "energy_above_hull_meV_per_atom": 26, "band_gap_eV": 0.0, "states_at_fermi_level_per_eV_per_atom": 0.15, "unenhanced_sommerfeld_coefficient_mJ_per_K2_per_mol_of_atoms": 0.36, "density_g_per_cm3": 5.37, "volume_Å3_per_atom": 9.65, "magnetic_order": "ferromagnetic", "kind_of_order_is_decided_in_this_method": true, "net_moment_μB_per_formula_unit": 7.0, "dimensions_of_bonding": 3, "is_polar": false, "nearest_neighbours_Å": {"As–O": 1.83, "Mn–O": 1.92}, "neighbours": {"Mn": "6 O (2 at 1.92, 2 at 1.93 and 2 at 1.98 Å) [MnO₆ octahedron, angles 77 to 100°]", "As": "6 O (4 at 1.83 and 2 at 1.88 Å) [AsO₆ octahedron, angles 81 to 99°]", "O1": "1 As at 1.88 Å and 2 Mn at 1.93 Å", "O2": "1 As at 1.83 Å and 2 Mn at 1.92 and 1.98 Å"}, "shortest_distances_of_other_pairs_Å": {"Mn–Mn": 2.88}, "lowest_mixture_of_other_formulas": [{"formula": "MnAsO4", "space_group": "P2_1/c", "share_of_atoms": 0.667, "formation_energy_eV_per_atom": -1.692, "structure_is_from": "the Materials Project"}, {"formula": "MnO2", "space_group": "P4_2/mnm", "share_of_atoms": 0.333, "formation_energy_eV_per_atom": -1.836, "structure_is_from": "the Materials Project"}], "energy_above_that_mixture_meV_per_atom": 26}, "structure": {"cell": {"a": 4.476, "c": 8.671}, "sites": [["Mn", "4e", 0, 0, 0.3338], ["As", "2a", 0, 0, 0], ["O", "4f", 0.2974, 0.2974, 0], ["O", "8j", 0.3121, 0.3121, 0.3398]], "relaxed_in": "r²SCAN+U (U = 1.7 eV on Mn)", "before_relaxation": {"source": "a calculated one from the Alexandria database", "space_group": "P4_2/mnm", "cell": {"a": 4.546, "c": 8.842}, "sites": [["Mn", "4e", 0, 0, 0.3338], ["As", "2a", 0, 0, 0], ["O", "4f", 0.298, 0.298, 0], ["O", "8j", 0.3126, 0.3126, 0.34]]}}, "notes_on_the_results": {"notes": ["The states at the Fermi level are averaged over about 0.1 eV. Its bands overlap so little that this average may be what gives it most of them, so they and the Sommerfeld coefficient are only rough.", "Through its 6 O, Mn shares edges with 1 Mn and 1 As, and corners with 4 Mn (Mn–O–Mn 127°) and 4 As. Through its 6 O, As shares edges with 2 Mn, and corners with 8 Mn.", "Another structure of this formula, one from Alexandria in space group P321, lies 9 meV per atom below the crystal. That structure has a formation energy of −1.724 eV per atom and 9.6 Å³ per atom, and is listed with 27 atoms in its primitive cell. On its own mesh of k-points, that structure's gap is zero in r²SCAN+U (a full calculation may find another magnetic order, and a gap that differs by about 1 eV).", "Occupations of the d shells' natural orbitals, out of 1 for each spin, with U = 1.7 eV on Mn: Mn, majority 0.99 × 3, 0.71, 0.55 and minority 0.26, 0.22, 0.10 × 2, 0.06.", "The electrons with a U may settle in several states, and this is the lowest that a search found in this cell.", "It has no gap, as the valence and conduction bands overlap, by at least 0.17 eV.", "The crystal comes out as a metal with its U, which suits insulators: a U favours moments, and an order of charges or orbitals that would open a gap can be missed."]}, "run_times": {"relaxation_and_ground_state": ["The learned potential PET-OMat, first guess at the structure, which DFT may not use (18 atoms): 12 s on 4 vCPUs (AMD EPYC).", "r²SCAN+U single point, 10 runs (18 atoms, spin-polarised): from 7 s (36 k-points, light settings) to 31 s (150 k-points, light settings) on 4 vCPUs (Intel Xeon), summing to 2.5 min.", "r²SCAN+U single point, 21 runs (spin-polarised): from 8 s (36 atoms, 75 k-points, light settings) to 59 s (72 atoms, 128 k-points) on 16 vCPUs, summing to 7.6 min.", "r²SCAN+U search for the lowest filling of the orbitals, 3 runs (spin-polarised, light settings): from 10 s (18 atoms, 18 k-points) to 3.5 min (36 atoms, 8 k-points) on 4 vCPUs (Intel Xeon), summing to 3.8 min.", "r²SCAN+U relaxation, 7 runs (spin-polarised): from 20 s (18 atoms, 192 k-points, 6 steps) to 3.5 min (72 atoms, 60 k-points, 9 steps) on 16 vCPUs, summing to 9.5 min.", "r²SCAN+U single point with band energies, 5 runs (18 atoms, 512 k-points, spin-polarised): from 19 s (bands at 144 k-points) to 65 s (bands at 415 k-points) on 16 vCPUs, summing to 2.5 min.", "Together these used 5.6 vCPU-hours."]}}